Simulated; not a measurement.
{"series": "Ions by the loss of X from Si(NH2)X3, in the gas", "what_changes": "the ligand X", "about": "These values are gathered from the members' own records, and the series may have further members that aren't given here. A pair of members is compared in the methods that have both. The methods disagree on it if two put it in opposite orders, each by more than any stated margin, and it's otherwise too close to tell if one is within that margin. Signs are counted likewise. A percentage is null where the mean size is within the margin. Agreement between methods doesn't show that they're right.", "quantities": [{"quantity": "the threshold at 0 K of dissociative attachment, with the electron on what is lost, in eV", "methods_and_checks": ["A threshold is the least energy that an electron has to bring for the parts at rest, with no barrier or resonance calculated, and a negative one means that the step gives out energy. Single points in PySCF, in a triple-zeta basis with diffuse functions (quadruple zeta for CCSD(T)), on ωB97X-D3(BJ) structures, with a shared spin–orbit shift and, unless the value is vertical, zero-point energy. A member may never have been made. Each ion has the lowest form that any start reached. Other isomers weren't searched for, and may lie lower. Thresholds of attachment aren't checked against measurements."], "members": [{"member": "e⁻ + SiH3(NH2) → SiH2(NH2) + H⁻ (X = H)", "ωB97M-V": 3.1, "PBE0-D3(BJ)": 3.05, "r²SCAN-D4": 2.95, "B2GP-PLYP-D3(BJ)": 3.25, "CCSD(T)": 3.14}, {"member": "e⁻ + SiMe3(NH2) → SiMe2(NH2) + CH3⁻ (X = Me)", "ωB97M-V": 3.92, "PBE0-D3(BJ)": 3.81, "r²SCAN-D4": 3.69, "B2GP-PLYP-D3(BJ)": 3.84, "CCSD(T)": 3.84}, {"member": "e⁻ + SiF3(NH2) → SiF2(NH2) + F⁻ (X = F)", "ωB97M-V": 3.71, "PBE0-D3(BJ)": 3.53, "r²SCAN-D4": 3.55, "B2GP-PLYP-D3(BJ)": 3.61, "CCSD(T)": 3.75}, {"member": "e⁻ + SiCl3(NH2) → SiCl2(NH2) + Cl⁻ (X = Cl)", "ωB97M-V": 1.25, "PBE0-D3(BJ)": 1.12, "r²SCAN-D4": 1.04, "B2GP-PLYP-D3(BJ)": 1.17, "CCSD(T)": 1.24}, {"member": "e⁻ + Si(NH2)(NMe2)3 → Si(NH2)(NMe2)2 + NMe2⁻ (X = NMe2, dimethylamido)", "ωB97M-V": 3.85, "PBE0-D3(BJ)": 3.6, "r²SCAN-D4": 3.43, "B2GP-PLYP-D3(BJ)": 3.75}, {"member": "e⁻ + Si(NH2)(OMe)3 → Si(NH2)(OMe)2 + OCH3⁻ (X = OMe, methoxo)", "ωB97M-V": 3.86, "PBE0-D3(BJ)": 3.6, "r²SCAN-D4": 3.53, "B2GP-PLYP-D3(BJ)": 3.77, "CCSD(T)": 3.84}], "agreement": {"margin": 0.05, "all methods": {"on_each_member's_sign": {"agree": 6, "disagree": 0}, "on_each_pair's_order": {"agree": 11, "disagree": 1, "too_close_to_tell": 3}}, "PBE0-D3(BJ) against ωB97M-V": {"on_each_member's_sign": {"agree": 6, "disagree": 0}, "on_each_pair's_order": {"agree": 14, "disagree": 0, "too_close_to_tell": 1}, "mean_difference": -0.163, "mean_absolute_difference_as_percent_of_the_mean_size": 5.0, "mean_absolute_difference_in_changes_between_members_as_percent_of_their_mean_size": 9.6}, "r²SCAN-D4 against ωB97M-V": {"on_each_member's_sign": {"agree": 6, "disagree": 0}, "on_each_pair's_order": {"agree": 12, "disagree": 1, "too_close_to_tell": 2}, "mean_difference": -0.25, "mean_absolute_difference_as_percent_of_the_mean_size": 7.6, "mean_absolute_difference_in_changes_between_members_as_percent_of_their_mean_size": 11.9}, "B2GP-PLYP-D3(BJ) against ωB97M-V": {"on_each_member's_sign": {"agree": 6, "disagree": 0}, "on_each_pair's_order": {"agree": 14, "disagree": 0, "too_close_to_tell": 1}, "mean_difference": -0.05, "mean_absolute_difference_as_percent_of_the_mean_size": 3.0, "mean_absolute_difference_in_changes_between_members_as_percent_of_their_mean_size": 8.4}, "CCSD(T) against ωB97M-V": {"on_each_member's_sign": {"agree": 5, "disagree": 0}, "on_each_pair's_order": {"agree": 9, "disagree": 0, "too_close_to_tell": 1}, "mean_difference": -0.006, "mean_absolute_difference_as_percent_of_the_mean_size": 1.2, "mean_absolute_difference_in_changes_between_members_as_percent_of_their_mean_size": 4.9}}}, {"quantity": "the threshold at 0 K of dissociative ionisation, in eV", "methods_and_checks": ["A threshold is the least energy that an electron has to bring for the parts at rest, with no barrier or resonance calculated, and a negative one means that the step gives out energy. Single points in PySCF, in a triple-zeta basis with diffuse functions (quadruple zeta for CCSD(T)), on ωB97X-D3(BJ) structures, with a shared spin–orbit shift and, unless the value is vertical, zero-point energy. A member may never have been made. Each ion has the lowest form that any start reached. Other isomers weren't searched for, and may lie lower. The check that follows covers only the members that are marked as within it. On 16 measured thresholds of dissociative ionisation (of halomethanes, three hydrides and three carbonyls), ωB97M-V is off by a mean of 0.25 eV (2.1%), which passes the limit of 3% that was set beforehand, as do its trends."], "members": [{"member": "e⁻ + SiH3(NH2) → SiH2(NH2)⁺ + H + 2 e⁻ (X = H)", "ωB97M-V": 10.44, "PBE0-D3(BJ)": 10.43, "r²SCAN-D4": 10.48, "B2GP-PLYP-D3(BJ)": 10.39, "CCSD(T)": 10.52}, {"member": "e⁻ + SiMe3(NH2) → SiMe2(NH2)⁺ + CH3 + 2 e⁻ (X = Me)", "ωB97M-V": 9.51, "PBE0-D3(BJ)": 9.47, "r²SCAN-D4": 9.34, "B2GP-PLYP-D3(BJ)": 9.43, "CCSD(T)": 9.6}, {"member": "e⁻ + SiF3(NH2) → SiF2(NH2)⁺ + F + 2 e⁻ (X = F)", "ωB97M-V": 14.48, "PBE0-D3(BJ)": 14.4, "r²SCAN-D4": 14.52, "B2GP-PLYP-D3(BJ)": 14.49, "CCSD(T)": 14.61}, {"member": "e⁻ + SiCl3(NH2) → SiCl2(NH2)⁺ + Cl + 2 e⁻ (X = Cl)", "ωB97M-V": 11.71, "PBE0-D3(BJ)": 11.72, "r²SCAN-D4": 11.72, "B2GP-PLYP-D3(BJ)": 11.64, "CCSD(T)": 11.73}, {"member": "e⁻ + Si(NH2)(NMe2)3 → Si(NH2)(NMe2)2⁺ + NMe2 + 2 e⁻ (X = NMe2, dimethylamido)", "ωB97M-V": 9.21, "PBE0-D3(BJ)": 9.09, "r²SCAN-D4": 8.96, "B2GP-PLYP-D3(BJ)": 9.14}, {"member": "e⁻ + Si(NH2)(OMe)3 → Si(NH2)(OMe)2⁺ + OCH3 + 2 e⁻ (X = OMe, methoxo)", "ωB97M-V": 11.01, "PBE0-D3(BJ)": 10.88, "r²SCAN-D4": 10.87, "B2GP-PLYP-D3(BJ)": 11.01, "CCSD(T)": 11.17}], "agreement": {"margin": 0.05, "all methods": {"on_each_member's_sign": {"agree": 6, "disagree": 0}, "on_each_pair's_order": {"agree": 15, "disagree": 0}}, "PBE0-D3(BJ) against ωB97M-V": {"on_each_member's_sign": {"agree": 6, "disagree": 0}, "on_each_pair's_order": {"agree": 15, "disagree": 0}, "mean_difference": -0.0617, "mean_absolute_difference_as_percent_of_the_mean_size": 0.6, "mean_absolute_difference_in_changes_between_members_as_percent_of_their_mean_size": 3.2}, "r²SCAN-D4 against ωB97M-V": {"on_each_member's_sign": {"agree": 6, "disagree": 0}, "on_each_pair's_order": {"agree": 15, "disagree": 0}, "mean_difference": -0.0783, "mean_absolute_difference_as_percent_of_the_mean_size": 1.0, "mean_absolute_difference_in_changes_between_members_as_percent_of_their_mean_size": 6.7}, "B2GP-PLYP-D3(BJ) against ωB97M-V": {"on_each_member's_sign": {"agree": 6, "disagree": 0}, "on_each_pair's_order": {"agree": 15, "disagree": 0}, "mean_difference": -0.0433, "mean_absolute_difference_as_percent_of_the_mean_size": 0.4, "mean_absolute_difference_in_changes_between_members_as_percent_of_their_mean_size": 2.0}, "CCSD(T) against ωB97M-V": {"on_each_member's_sign": {"agree": 5, "disagree": 0}, "on_each_pair's_order": {"agree": 10, "disagree": 0}, "mean_difference": 0.096, "mean_absolute_difference_as_percent_of_the_mean_size": 0.8, "mean_absolute_difference_in_changes_between_members_as_percent_of_their_mean_size": 2.9}}}, {"quantity": "the threshold at 0 K of dissociative attachment, with the electron on what remains, in eV", "methods_and_checks": ["A threshold is the least energy that an electron has to bring for the parts at rest, with no barrier or resonance calculated, and a negative one means that the step gives out energy. Single points in PySCF, in a triple-zeta basis with diffuse functions (quadruple zeta for CCSD(T)), on ωB97X-D3(BJ) structures, with a shared spin–orbit shift and, unless the value is vertical, zero-point energy. A member may never have been made. Each ion has the lowest form that any start reached. Other isomers weren't searched for, and may lie lower. Thresholds of attachment aren't checked against measurements."], "members": [{"member": "e⁻ + SiH3(NH2) → SiH2(NH2)⁻ + H (X = H)", "ωB97M-V": 2.83, "PBE0-D3(BJ)": 2.77, "r²SCAN-D4": 2.83, "B2GP-PLYP-D3(BJ)": 2.92, "CCSD(T)": 2.87}, {"member": "e⁻ + SiMe3(NH2) → SiMe2(NH2)⁻ + CH3 (X = Me)", "ωB97M-V": 3.14, "PBE0-D3(BJ)": 3.11, "r²SCAN-D4": 2.99, "B2GP-PLYP-D3(BJ)": 3.12, "CCSD(T)": 3.07}, {"member": "e⁻ + SiF3(NH2) → SiF2(NH2)⁻ + F (X = F)", "ωB97M-V": 5.23, "PBE0-D3(BJ)": 5.18, "r²SCAN-D4": 5.38, "B2GP-PLYP-D3(BJ)": 5.35, "CCSD(T)": 5.38}, {"member": "e⁻ + SiCl3(NH2) → SiCl2(NH2)⁻ + Cl (X = Cl)", "ωB97M-V": 2.49, "PBE0-D3(BJ)": 2.54, "r²SCAN-D4": 2.61, "B2GP-PLYP-D3(BJ)": 2.52, "CCSD(T)": 2.51}, {"member": "e⁻ + Si(NH2)(NMe2)3 → Si(NH2)(NMe2)2⁻ + NMe2 (X = NMe2, dimethylamido)", "ωB97M-V": 3.25, "PBE0-D3(BJ)": 3.17, "r²SCAN-D4": 3.03, "B2GP-PLYP-D3(BJ)": 3.33}, {"member": "e⁻ + Si(NH2)(OMe)3 → Si(NH2)(OMe)2⁻ + OCH3 (X = OMe, methoxo)", "ωB97M-V": 3.99, "PBE0-D3(BJ)": 3.89, "r²SCAN-D4": 3.91, "B2GP-PLYP-D3(BJ)": 4.17, "CCSD(T)": 4.14}], "agreement": {"margin": 0.05, "all methods": {"on_each_member's_sign": {"agree": 6, "disagree": 0}, "on_each_pair's_order": {"agree": 14, "disagree": 0, "too_close_to_tell": 1}}, "PBE0-D3(BJ) against ωB97M-V": {"on_each_member's_sign": {"agree": 6, "disagree": 0}, "on_each_pair's_order": {"agree": 15, "disagree": 0}, "mean_difference": -0.045, "mean_absolute_difference_as_percent_of_the_mean_size": 1.8, "mean_absolute_difference_in_changes_between_members_as_percent_of_their_mean_size": 5.3}, "r²SCAN-D4 against ωB97M-V": {"on_each_member's_sign": {"agree": 6, "disagree": 0}, "on_each_pair's_order": {"agree": 14, "disagree": 0, "too_close_to_tell": 1}, "mean_difference": -0.03, "mean_absolute_difference_as_percent_of_the_mean_size": 3.4, "mean_absolute_difference_in_changes_between_members_as_percent_of_their_mean_size": 15.8}, "B2GP-PLYP-D3(BJ) against ωB97M-V": {"on_each_member's_sign": {"agree": 6, "disagree": 0}, "on_each_pair's_order": {"agree": 15, "disagree": 0}, "mean_difference": 0.08, "mean_absolute_difference_as_percent_of_the_mean_size": 2.5, "mean_absolute_difference_in_changes_between_members_as_percent_of_their_mean_size": 7.4}, "CCSD(T) against ωB97M-V": {"on_each_member's_sign": {"agree": 5, "disagree": 0}, "on_each_pair's_order": {"agree": 10, "disagree": 0}, "mean_difference": 0.058, "mean_absolute_difference_as_percent_of_the_mean_size": 2.4, "mean_absolute_difference_in_changes_between_members_as_percent_of_their_mean_size": 8.6}}}]}